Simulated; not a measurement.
{"formula": "Sn5Se4S", "space_group": "C2/m", "property": "a calculation that gave no result", "of": {"calculation": "the study of a defect", "settings": {"put": "vacancy", "on": "Se", "light": true}}, "method": {"name": "the study of a defect, for the crystal as relaxed in r²SCAN+rVV10", "program": "dft"}, "notes": ["The remaining notes are on the crystal's structure and ground state.", "The ground state's two gaps alone don't show whether spin–orbit coupling has inverted the bands."], "caution": "The crystal's structure or ground state is in some doubt; see the notes after the results.", "structure": {"cell": {"a": 13.944, "b": 4.203, "c": 10.289, "beta": 119.44}, "sites": [["Sn", "2a", 0, 0, 0], ["Sn", "4i", 0.1976, 0, 0.7944], ["Sn", "4i", 0.4035, 0, 0.5957], ["Se", "4i", 0.1979, 0, 0.3031], ["Se", "4i", 0.3973, 0, 0.0976], ["S", "2c", 0, 0, 0.5]], "relaxed_in": "r²SCAN+rVV10", "starting_structure": "a calculated one from the Alexandria database"}, "ground_state": {"method": "r²SCAN+rVV10", "program": "dft", "energy_above_hull_meV_per_atom": 54, "magnetic_order": "none"}, "notes_on_the_results": {"notes": ["The crystal has no gap in HSE06, so its defects have no levels.", "The remaining notes are on the crystal's structure and ground state.", "The ground state's bands, in r²SCAN+rVV10, touch or overlap only slightly, and that functional can close a real gap."]}, "run_times": {"this_calculation": ["r²SCAN single point, 2 runs (10 atoms): 10 s (36 k-points) and 23 s (144 k-points) on 4 vCPUs (Intel Xeon).", "r²SCAN single point with band energies, 3 runs (10 atoms, 108 k-points): from 8 s (bands at 66 k-points) to 20 s (bands at 164 k-points) on 16 vCPUs, summing to 42 s.", "r²SCAN single point with band energies, 2 runs (10 atoms, 108 k-points): 24 s (bands at 29 k-points) and 25 s (bands at 23 k-points) on 4 vCPUs (Intel Xeon).", "HSE06 single point with band energies, 3 runs (10 atoms, 81 k-points): from 5.5 min (bands at 14 k-points) to 7.7 min (bands at 9 k-points) on 16 vCPUs, summing to 19 min.", "Together these used 5.5 vCPU-hours."]}}